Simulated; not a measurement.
{"formula": "Ag3AlF8", "space_group": "P1", "property": "magnetic moments under pressure", "method": {"name": "r²SCAN, from cells of slightly less and more volume with the shape and atoms relaxed, at 0 K", "program": "dft", "known_error": "In our tests of r²SCAN on three strongly magnetic metals, the net moment's fall with pressure was within 12% of the measured one in two of them, but three times too small in YFe₂, and in 29 crystals whose d ln m/d ln V was 1 or more, another meta-GGA found no magnetic order in half, and typically differed by a factor of two in the rest."}, "notes": ["The remaining notes are on the crystal's structure and ground state.", "Without a U, r²SCAN can turn an insulating oxide or halide with moments into a metal.", "r²SCAN can give a metal moments that are too large, or that the real one lacks, and can choose the wrong order."], "values": {"log_moment_slope_with_log_volume": 0.21, "hydrostatic_bulk_modulus_GPa": 33.6}, "structure": {"cell": {"a": 5.57, "b": 5.955, "c": 6.447, "alpha": 89.43, "beta": 89.02, "gamma": 62.34}, "sites": [["Ag", "1a", 0, 0, 0], ["Ag", "1a", 0.0098, 0.4941, 0.7451], ["Ag", "1a", 0.4989, 0.4954, 0.2561], ["Al", "1a", 0.9946, 0.0123, 0.4987], ["F", "1a", 0.1756, 0.6601, 0.4987], ["F", "1a", 0.2038, 0.601, 0.0044], ["F", "1a", 0.2068, 0.9993, 0.275], ["F", "1a", 0.2247, 0.0342, 0.6726], ["F", "1a", 0.7463, 0.0251, 0.3254], ["F", "1a", 0.7967, 0.4014, 0.0019], ["F", "1a", 0.801, 0.9903, 0.7233], ["F", "1a", 0.8136, 0.3654, 0.4978]], "relaxed_in": "r²SCAN", "starting_structure": "a calculated one from the Alexandria database"}, "ground_state": {"method": "r²SCAN", "program": "dft", "energy_above_hull_meV_per_atom": 73, "magnetic_order": "antiferromagnetic"}, "notes_on_the_results": {"notes": ["With 2% less and more volume (steps of 0.02 in ln V), and the shape and atoms relaxed, in the same magnetic order, the pressure changes by +0.75 and −0.60 GPa, which is a bulk modulus of 33.6 GPa. Each 1% of volume changes a by 0.88%, b by 0.23% and c by 0.00%, and the angles too.", "The integral of the spin density's size, which is 0.15 μB per atom, changes by −0.29% when squeezed and by +0.57% when stretched, so d ln m/d ln V is 0.21.", "The remaining notes are on the crystal's structure and ground state.", "The crystal's structure is within 0.1 Å of space group C2.", "The crystal's relaxation began in space group C222 with 12 atoms in the primitive cell, and didn't keep that symmetry."]}, "run_times": {"this_property": ["r²SCAN relaxation in a fixed cell, 11 runs (24 atoms, 270 k-points, spin-polarised): from 5.6 min to 12 min (both of those: 8 steps) on 16 vCPUs (AMD EPYC), summing to 91 min."]}}